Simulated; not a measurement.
{"formula": "Cd3F4", "space_group": "Cmmm", "property": "band gap", "method": {"name": "HSE06, without phonons or spin–orbit coupling", "program": "dft", "known_error": "In our tests HSE06 closed several narrow gaps, of up to 0.3 eV, and an optical one of 0.75 eV. A zero can also be false where the real crystal has a lower symmetry."}, "notes": ["The calculation keeps the crystal's symmetry, so it could miss a gap that needs orbitals or charges to order, or atoms to pair."], "structure": {"cell": {"a": 3.654, "b": 15.277, "c": 3.945}, "sites": [["Cd", "2a", 0, 0, 0], ["Cd", "4j", 0, 0.3221, 0.5], ["F", "4i", 0, 0.4066, 0], ["F", "4j", 0, 0.0843, 0.5]], "relaxed_in": "r²SCAN", "starting_structure": "a calculated one from the Alexandria database"}, "values": {"band_gap_eV": 0.0}, "ground_state": {"method": "r²SCAN", "program": "dft", "energy_above_hull_meV_per_atom": 50, "band_gap_eV": 0.0, "magnetic_order": "none"}, "notes_on_the_results": {"notes": ["The remaining notes are on the crystal's structure and ground state.", "The crystal's relaxation began in space group C2/m with 7 atoms in the primitive cell, and ended within 0.03 Å of the higher symmetry of space group Cmmm."]}, "run_times": {"this_property": ["HSE06 single point with band energies (7 atoms, 189 k-points, bands at 5 k-points): 26 s on 16 vCPUs (Intel Xeon)."]}}